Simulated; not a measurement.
{"formula": "LaRuIn4", "space_group": "Cmcm", "property": "optical response and colour of a metal", "method": {"name": "r²SCAN", "program": "dft", "known_error": "In our tests on 21 metals, its reflectance near 633 nm missed the measured one by 4 percentage points in the median, but by 19 to 28 in copper, TiN and AuAl₂, and in an earlier test by 38 in VN."}, "notes": ["The spectrum is that of independent particles, without local fields or spin–orbit coupling. The free electrons' damping isn't calculated, but taken as 0.1 eV. The transitions between bands are smeared by 0.1 eV, and their lifetimes, which would smooth peaks and dips, are left out.", "A reflectance is a flat surface's at normal incidence, and the colour is that of its mirror reflection in daylight. They and ε are means over polarisations. The film is free-standing and has that mean ε, and the sunlight is AM1.5G. The sphere is far smaller than the wavelength, and a value for a range is a mean over photon energy.", "r²SCAN misplaces the f levels of La, so the transitions from or to them are unreliable.", "The lowest plasmon is taken as the first energy at which ε₁ rises through zero with an ε₂ under 2, or under 5 if that zero is sharp. The strongest peak of energy loss can lie far higher. Over 8 eV ε₁ often grazes zero, so the plasmon can be many eV wide, and another zero could have counted. Its energy hasn't been tested against measurement."], "structure": {"cell": {"a": 4.506, "b": 17.21, "c": 7.395}, "sites": [["La", "4c", 0, 0.3761, 0.25], ["Ru", "4c", 0, 0.7281, 0.25], ["In", "4a", 0, 0, 0], ["In", "4c", 0, 0.5734, 0.25], ["In", "8f", 0, 0.1863, 0.0514]], "relaxed_in": "r²SCAN", "starting_structure": "a calculated one from the Alexandria database"}, "values": {"unscreened_plasma_energy_of_free_electrons_eV": 3.78, "least_unscreened_plasma_energy_over_polarisations_eV": 3.01, "polarisation_of_plasmon_and_onset": "along a", "lowest_plasmon_eV": 12.18, "interband_onset_eV": null, "reflectance_percent": {"450 nm": 53, "550 nm": 58, "633 nm": 58, "650 nm": 58}, "permittivity_at_633_nm": {"ε1": -2.1, "ε2": 22}, "interband_ε2": {"0.5 eV": 78, "0.75 eV": 54, "1 eV": 38, "1.25 eV": 30, "1.5 eV": 24, "2 eV": 22, "3 eV": 13, "5 eV": 7.9}, "plasmonic_quality_−ε1/ε2_at_633_nm": 0.1, "colour_CIELAB": {"L*": 81, "a*": -2, "b*": 4, "C*": 4}, "sunlight_absorbed_by_an_opaque_piece_percent": 39, "daylight_through_a_10_nm_film_percent": 22, "width_of_hyperbolic_range_eV": 0.0, "absorption_of_a_small_sphere_in_water_um2_per_um3": {"400 to 700 nm": 16, "700 to 1350 nm": 5.1}, "mean_interband_ε2_from_800_to_2500_nm": 42}, "ground_state": {"method": "r²SCAN", "program": "dft", "energy_above_hull_meV_per_atom": 35, "magnetic_order": "none"}, "notes_on_the_results": {"notes": ["The free electrons' plasma energy is 3.78 eV (4.8 along a, 3.0 along b and 3.3 along c). The plasmon is given for light polarised along a, where the crystal conducts best. With the transitions between bands, the lowest plasmon lies at 12.18 eV, where that polarisation's ε₁ rises through zero and ε₂, with the free electrons' part, is 0.56.", "For light polarised along a, the ε₂ of the transitions between bands is already over 1 at 0.3 eV, the lowest energy that is looked at, so no onset is given. A clear window, in which it stays under 1 just above the plasmon, is looked for only where the plasmon lies under 5 eV.", "At 633 nm, by axis, ε is −6.3 + 17i along a, 2.4 + 29i along b and −2.4 + 21i along c. Depending on the polarisation, it reflects 59% along a, 58% along b and 56% along c, a contrast of 3 points.", "The absorption of a small sphere of it in water has no strong, clear peak between 0.5 and 5 eV, but rises to 68 μm² per μm³ by 5 eV. The sphere's plasmon needs ε₁ near −3.5 and a small ε₂.", "From 1.34 eV to 2.01 eV, ε₁ is negative for one polarisation and positive for another. But to count as hyperbolic it has to be larger in size than ε₂ in both, and no such range is 0.05 eV wide. Within that stretch it comes nearest at 1.80 eV, where ε is −7.9 + 19i along a, 5.5 + 25i along b and −3.2 + 21i along c."]}, "run_times": {"this_property": ["r²SCAN single point with independent-particle optics (12 atoms, 240 k-points, 120-point k-mesh for the optics, 196 bands, k·p interpolation between the k-points): 4.0 min on 4 vCPUs (Intel Xeon)."]}}